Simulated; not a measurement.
{"material": "amorphous Hf₀.₉Be₀.₁O₁.₉ on monolayer MoSe₂", "family": "amorphous insulators on monolayer channels", "design": {"channel": "MoSe2", "host": "Hf", "guest": "Be", "share": 0.1, "nitrogen": 0}, "what": "one periodic stack of amorphous Hf₀.₉Be₀.₁O₁.₉ and monolayer MoSe₂, with two interfaces", "formula": "Be4Hf37Mo12H8O82Se24", "method": "A stack is periodic, with one perfect trigonal prismatic sheet of 12 formula units between the two faces of a film of the insulator. The film was melted and quenched alone by the learned potential PET-MAD, with every mass set to 25 u, and four hydrogens on each face, which extra anions balance (two H₂O in an oxide). Restraints kept it within 21 Å, the anions apart, and each hydrogen on an anion near its face. That potential, with D3's dispersion, laid the sheet on the film and set the stack's height. Then r²SCAN+rVV10 relaxed its atoms for up to about eight steps at Γ, and r²SCAN at one other k-point lined up the sheet and the film's middle by the potentials at their atoms. The insulator's edges are medians over 6 cells of the glass alone, which PET-MAD quenched and r²SCAN relaxed. They are from PBE0 with 1/ε∞ of exact exchange, in one snapshot of PET-MAD's zero-point and 300 K vibrations. The sheet is cut from the 2H crystal, as r²SCAN+rVV10 relaxes that. Its edges are the free sheet's in HSE06, each moved as spin–orbit coupling moves r²SCAN's. The code is our DFT code, but for the crystal, the spin–orbit shifts and the glass's ε∞, which are VASP's.", "check_against_measurements": {"summary": "This method failed its check, against 20 barriers for holes by photoemission on MoS₂ and WS₂ of one or more layers. A change of insulator was 1.31 eV off (root mean square), where 0.5 was allowed and predicting no change gives 1.28. The values were 1.0 eV off, and the worst, one each of TiO₂ and ZnO, 2.5 eV. Three changes of channel on silica were 0.95 eV off, against 0.57. Six conduction edges by internal photoemission were from 0.4 eV too low to 1.4 eV too high. These figures are from before hydrogen was tethered to the anions in the melt. The channel's gap, which the barrier for electrons subtracts, is unchecked, as are the density, the permittivity and the bonds.", "properties": {}}, "caveats": ["The barriers rest on the dipoles of the film's faces, which the potential and the assumed amount of hydrogen set, and the standard errors leave that out. The potential feels no long-range field, and nothing keeps a film unpolarised. So a stack's barriers are for the film's middle, between faces whose own can differ by 2 eV. An insulator that is grown on a sheet may meet it quite differently, and its screening of the sheet's gap isn't included.", "A stack has a gap if r²SCAN gives it over 0.3 eV at its one k-point. The others are averaged in, and the mean is unsound if they are the majority.", "By our own rule, a cell is partly crystallised if its cations' strongest Bragg peak is over half a perfect crystal's. Glassy ones have 0.15 to 0.4 of it, and some lie between.", "The hybrid's gaps of these glasses can miss those of real films by about 2 eV either way. Silica's is 9.9 eV against a measured 8.9 (Afanas'ev and Stesmans, 2000).", "The quick quench leaves defects in some films, such as molecules of water, or silicon with under four anions."], "this_stack": {"electron_barrier_ev": 1.789, "hole_barrier_ev": 2.5, "r2scan_gap_at_one_k_point_ev": 1.999}, "mean_of_all_stacks": {"electron_barrier_ev": 1.829, "hole_barrier_ev": 2.462, "percent_with_a_gap": 100.0}, "partly_crystallised": false, "strongest_bragg_peak_of_the_cations": 0.345, "closest_pair_across_without_hydrogen": {"atoms": "Se–O", "angstrom": 3.09}, "hydrogens_on_no_anion": 0, "oxygens_with_two_or_more_hydrogens": 0, "quench_ps": 14.1, "structure_from_learned_potential": {"lattice_angstrom": [[11.46, 0.0, 0.0], [-5.73, 9.924, 0.0], [0.0, 0.0, 24.109]], "sites_fractional": [["Mo", 0.1359, 0.6326, 0.0694], ["Se", 0.802, 0.2989, 0.0005], ["Se", 0.8023, 0.2991, 0.1375], ["Mo", 0.3016, 0.9651, 0.0678], ["Se", 0.9679, 0.6298, 0.001], ["Se", 0.9681, 0.6327, 0.1377], ["Mo", 0.1333, 0.1311, 0.0672], ["Se", 0.7988, 0.797, 0.0007], ["Se", 0.8016, 0.7988, 0.1372], ["Mo", 0.3002, 0.4652, 0.0693], ["Se", 0.9666, 0.1325, 0.9994], ["Se", 0.9687, 0.1317, 0.1369], ["Mo", 0.4678, 0.7996, 0.0692], ["Se", 0.1354, 0.4662, 0.0004], ["Se", 0.1346, 0.4658, 0.1382], ["Mo", 0.4684, 0.2984, 0.0686], ["Se", 0.1337, 0.9641, 0.9988], ["Se", 0.133, 0.9641, 0.1351], ["Mo", 0.6342, 0.6312, 0.0695], ["Se", 0.302, 0.3001, 0.9996], ["Se", 0.2988, 0.2952, 0.136], ["Mo", 0.8008, 0.9654, 0.0686], ["Se", 0.4674, 0.6318, 0.0012], ["Se", 0.4675, 0.6324, 0.1379], ["Mo", 0.6354, 0.1324, 0.069], ["Se", 0.3019, 0.7981, 0.9999], ["Se", 0.3016, 0.8006, 0.1377], ["Mo", 0.8015, 0.4647, 0.0693], ["Se", 0.4696, 0.1329, 0.9998], ["Se", 0.4674, 0.1317, 0.137], ["Mo", 0.967, 0.7974, 0.0681], ["Se", 0.6354, 0.4657, 0.0004], ["Se", 0.6345, 0.4644, 0.1378], ["Mo", 0.9689, 0.2996, 0.069], ["Se", 0.6342, 0.9654, 0.0001], ["Se", 0.6353, 0.9662, 0.1377], ["Hf", 0.1293, 0.2183, 0.4069], ["Hf", 0.5385, 0.1174, 0.3498], ["O", 0.6762, 0.591, 0.7032], ["Be", 0.8448, 0.1106, 0.4722], ["O", 0.6478, 0.8629, 0.7675], ["O", 0.9717, 0.918, 0.5822], ["O", 0.166, 0.3253, 0.7727], ["Hf", 0.865, 0.393, 0.7624], ["O", 0.6084, 0.6914, 0.5528], ["Hf", 0.325, 0.6968, 0.6014], ["O", 0.8806, 0.8289, 0.4725], ["Hf", 0.0041, 0.0725, 0.6333], ["O", 0.0855, 0.8248, 0.7608], ["Be", 0.5576, 0.9843, 0.6206], ["O", 0.9403, 0.4801, 0.8312], ["Hf", 0.1757, 0.7519, 0.4838], ["O", 0.4858, 0.5431, 0.4523], ["O", 0.1916, 0.4864, 0.6305], ["O", 0.4748, 0.6952, 0.6592], ["O", 0.3966, 0.1787, 0.5742], ["O", 0.988, 0.3594, 0.5557], ["O", 0.4723, 0.2511, 0.3209], ["O", 0.5705, 0.4817, 0.6117], ["Hf", 0.6798, 0.7621, 0.473], ["Hf", 0.8772, 0.6392, 0.429], ["O", 0.0673, 0.1659, 0.556], ["O", 0.4529, 0.1589, 0.4135], ["O", 0.8452, 0.8477, 0.8767], ["O", 0.5467, 0.3068, 0.6815], ["O", 0.8786, 0.8223, 0.269], ["O", 0.587, 0.7617, 0.2919], ["Hf", 0.2415, 0.9104, 0.7096], ["O", 0.5528, 0.1264, 0.518], ["O", 0.8474, 0.7915, 0.7766], ["O", 0.477, 0.3199, 0.4797], ["Hf", 0.5994, 0.1609, 0.7103], ["O", 0.9012, 0.7795, 0.368], ["O", 0.1136, 0.5158, 0.3], ["Hf", 0.176, 0.3742, 0.5478], ["Hf", 0.0113, 0.7557, 0.5808], ["O", 0.4275, 0.4115, 0.2515], ["O", 0.9636, 0.0987, 0.449], ["O", 0.3535, 0.9174, 0.4726], ["O", 0.9217, 0.5124, 0.606], ["Hf", 0.9664, 0.3725, 0.6402], ["Hf", 0.7344, 0.4642, 0.6442], ["O", 0.7114, 0.592, 0.4819], ["Hf", 0.553, 0.4274, 0.7582], ["O", 0.3413, 0.6756, 0.3678], ["Hf", 0.3032, 0.2471, 0.2942], ["O", 0.3849, 0.2654, 0.7948], ["O", 0.2843, 0.0981, 0.697], ["O", 0.3278, 0.3441, 0.3709], ["O", 0.5541, 0.1137, 0.6278], ["O", 0.6026, 0.5607, 0.817], ["O", 0.3912, 0.4107, 0.7092], ["Hf", 0.5423, 0.4808, 0.5271], ["O", 0.6784, 0.7973, 0.3871], ["O", 0.1999, 0.3758, 0.4651], ["O", 0.7303, 0.2461, 0.3424], ["O", 0.0862, 0.7713, 0.4185], ["O", 0.7327, 0.9695, 0.4963], ["O", 0.4377, 0.9793, 0.7446], ["O", 0.2969, 0.5907, 0.5287], ["O", 0.4813, 0.9463, 0.3107], ["O", 0.9899, 0.0532, 0.7225], ["Hf", 0.3291, 0.5798, 0.445], ["Hf", 0.7945, 0.0209, 0.7206], ["O", 0.0582, 0.7554, 0.8755], ["O", 0.2173, 0.0563, 0.2575], ["O", 0.1562, 0.5935, 0.4383], ["Hf", 0.505, 0.3699, 0.3977], ["O", 0.7882, 0.4267, 0.4463], ["Hf", 0.9025, 0.7373, 0.7088], ["Hf", 0.243, 0.4682, 0.7184], ["Hf", 0.4651, 0.8118, 0.7264], ["O", 0.0372, 0.4275, 0.718], ["Hf", 0.1407, 0.6563, 0.3515], ["Be", 0.0981, 0.3816, 0.311], ["O", 0.3082, 0.7905, 0.6731], ["O", 0.2036, 0.1233, 0.4612], ["O", 0.961, 0.623, 0.5078], ["O", 0.6675, 0.5363, 0.3645], ["Hf", 0.5496, 0.9617, 0.4919], ["Hf", 0.0033, 0.8689, 0.8333], ["O", 0.5871, 0.0102, 0.4078], ["O", 0.1799, 0.7289, 0.5718], ["O", 0.3489, 0.3872, 0.5693], ["O", 0.1248, 0.0975, 0.3435], ["Hf", 0.0477, 0.9018, 0.3117], ["Hf", 0.6807, 0.755, 0.8308], ["Hf", 0.0291, 0.9993, 0.5042], ["O", 0.6197, 0.9735, 0.6774], ["O", 0.4891, 0.8768, 0.5739], ["Hf", 0.8766, 0.3484, 0.3921], ["O", 0.3397, 0.6362, 0.7602], ["O", 0.4928, 0.7735, 0.4562], ["Hf", 0.7312, 0.7141, 0.3251], ["O", 0.7813, 0.3185, 0.6738], ["Hf", 0.1881, 0.1732, 0.7542], ["O", 0.6818, 0.3552, 0.5673], ["O", 0.1553, 0.3099, 0.2722], ["O", 0.6588, 0.3239, 0.7711], ["O", 0.031, 0.3085, 0.3676], ["O", 0.7702, 0.1708, 0.7541], ["O", 0.1336, 0.0588, 0.8207], ["O", 0.5479, 0.7634, 0.8797], ["O", 0.9405, 0.542, 0.3691], ["Hf", 0.6448, 0.6916, 0.6356], ["Hf", 0.3775, 0.2878, 0.6373], ["Be", 0.5495, 0.1938, 0.5751], ["O", 0.1419, 0.9058, 0.5212], ["O", 0.8271, 0.6706, 0.622], ["O", 0.797, 0.8709, 0.6653], ["Hf", 0.3652, 0.1065, 0.4911], ["O", 0.1808, 0.2312, 0.6578], ["Hf", 0.5236, 0.8354, 0.3622], ["O", 0.8941, 0.1604, 0.6478], ["O", 0.8745, 0.554, 0.7187], ["O", 0.8445, 0.2471, 0.467], ["O", 0.1401, 0.7993, 0.3055], ["Hf", 0.8511, 0.4091, 0.5225], ["O", 0.0781, 0.8265, 0.6571], ["H", 0.4059, 0.4736, 0.234], ["H", 0.2585, 0.0241, 0.2315], ["H", 0.1751, 0.3569, 0.2372], ["H", 0.5655, 0.7733, 0.2545], ["H", 0.9883, 0.5687, 0.8482], ["H", 0.4516, 0.7219, 0.8802], ["H", 0.0326, 0.7276, 0.9133], ["H", 0.3851, 0.2238, 0.8293]]}, "structure_after_r2scan": {"lattice_angstrom": [[11.46, 0.0, 0.0], [-5.73, 9.924, 0.0], [0.0, 0.0, 24.109]], "sites_fractional": [["Mo", 0.0582, 0.5695, 0.0675], ["Se", 0.7243, 0.2346, 0.9982], ["Se", 0.7249, 0.2366, 0.1363], ["Mo", 0.2238, 0.9019, 0.0674], ["Se", 0.8917, 0.5696, 0.9982], ["Se", 0.8906, 0.5688, 0.1362], ["Mo", 0.0571, 0.0692, 0.0674], ["Se", 0.7231, 0.735, 0.9985], ["Se", 0.7237, 0.7348, 0.1366], ["Mo", 0.2237, 0.4022, 0.0676], ["Se", 0.8904, 0.0686, 0.9983], ["Se", 0.8909, 0.0689, 0.1367], ["Mo", 0.3909, 0.7365, 0.0677], ["Se", 0.0575, 0.4023, 0.9985], ["Se", 0.0571, 0.4025, 0.1366], ["Mo", 0.3911, 0.2362, 0.0672], ["Se", 0.0572, 0.9033, 0.9987], ["Se", 0.0564, 0.9016, 0.1361], ["Mo", 0.5576, 0.5686, 0.0674], ["Se", 0.2239, 0.2361, 0.9983], ["Se", 0.2242, 0.2355, 0.1361], ["Mo", 0.7242, 0.9019, 0.0676], ["Se", 0.3905, 0.5692, 0.9987], ["Se", 0.3909, 0.5696, 0.1362], ["Mo", 0.5583, 0.0691, 0.0678], ["Se", 0.2249, 0.736, 0.9984], ["Se", 0.2239, 0.7359, 0.1367], ["Mo", 0.7247, 0.4021, 0.0666], ["Se", 0.3912, 0.0688, 0.9986], ["Se", 0.391, 0.0692, 0.136], ["Mo", 0.8901, 0.7354, 0.0673], ["Se", 0.5575, 0.4025, 0.9979], ["Se", 0.5595, 0.4021, 0.1356], ["Mo", 0.8909, 0.2354, 0.0675], ["Se", 0.558, 0.9029, 0.9988], ["Se", 0.5581, 0.9024, 0.1368], ["Hf", 0.153, 0.2361, 0.4075], ["Hf", 0.5633, 0.134, 0.3491], ["O", 0.7001, 0.6066, 0.7038], ["Be", 0.8678, 0.1293, 0.473], ["O", 0.6664, 0.8817, 0.7692], ["O", 0.9968, 0.9398, 0.5843], ["O", 0.1924, 0.3439, 0.7737], ["Hf", 0.8886, 0.4128, 0.7618], ["O", 0.6314, 0.7084, 0.5537], ["Hf", 0.3472, 0.7169, 0.602], ["O", 0.9031, 0.8477, 0.4739], ["Hf", 0.0311, 0.0968, 0.6344], ["O", 0.1058, 0.8497, 0.7622], ["Be", 0.58, 0.0035, 0.6206], ["O", 0.9635, 0.501, 0.8303], ["Hf", 0.1988, 0.7691, 0.4848], ["O", 0.5112, 0.566, 0.4554], ["O", 0.2144, 0.5072, 0.6298], ["O", 0.4962, 0.7138, 0.6598], ["O", 0.4204, 0.2004, 0.5744], ["O", 0.01, 0.3767, 0.5555], ["O", 0.4926, 0.264, 0.3206], ["O", 0.5909, 0.4998, 0.6132], ["Hf", 0.7007, 0.7787, 0.4739], ["Hf", 0.9021, 0.6595, 0.4294], ["O", 0.0944, 0.1881, 0.5574], ["O", 0.4793, 0.1761, 0.4138], ["O", 0.8578, 0.8623, 0.8788], ["O", 0.5675, 0.3233, 0.6815], ["O", 0.8981, 0.8385, 0.2686], ["O", 0.6109, 0.7822, 0.292], ["Hf", 0.2604, 0.9289, 0.7104], ["O", 0.5777, 0.1481, 0.5181], ["O", 0.8644, 0.8072, 0.7784], ["O", 0.4956, 0.3375, 0.4786], ["Hf", 0.6222, 0.1792, 0.7103], ["O", 0.9222, 0.7959, 0.368], ["O", 0.1342, 0.5305, 0.3016], ["Hf", 0.1999, 0.3963, 0.5473], ["Hf", 0.0331, 0.7742, 0.5814], ["O", 0.4318, 0.4134, 0.2471], ["O", 0.9882, 0.1191, 0.4509], ["O", 0.3763, 0.9364, 0.4736], ["O", 0.9417, 0.5282, 0.6056], ["Hf", 0.9879, 0.3896, 0.6398], ["Hf", 0.7568, 0.4829, 0.645], ["O", 0.7351, 0.6101, 0.4819], ["Hf", 0.5746, 0.4445, 0.7585], ["O", 0.3655, 0.6945, 0.3681], ["Hf", 0.3206, 0.2549, 0.2944], ["O", 0.4065, 0.2772, 0.7944], ["O", 0.2984, 0.1148, 0.6969], ["O", 0.351, 0.3581, 0.3713], ["O", 0.5798, 0.1347, 0.6271], ["O", 0.6225, 0.5764, 0.8171], ["O", 0.4184, 0.4343, 0.709], ["Hf", 0.5675, 0.4962, 0.5277], ["O", 0.7004, 0.8123, 0.3879], ["O", 0.2254, 0.3956, 0.4651], ["O", 0.7547, 0.2651, 0.3417], ["O", 0.111, 0.7914, 0.4195], ["O", 0.7561, 0.9889, 0.4973], ["O", 0.4584, 0.9993, 0.7443], ["O", 0.3188, 0.6135, 0.5283], ["O", 0.5053, 0.9631, 0.3108], ["O", 0.0111, 0.0714, 0.7231], ["Hf", 0.3542, 0.5999, 0.4453], ["Hf", 0.8139, 0.036, 0.721], ["O", 0.0612, 0.7603, 0.8758], ["O", 0.2297, 0.0673, 0.2552], ["O", 0.1799, 0.6125, 0.4381], ["Hf", 0.5279, 0.383, 0.3964], ["O", 0.8092, 0.4447, 0.4464], ["Hf", 0.9221, 0.7576, 0.7094], ["Hf", 0.2645, 0.4829, 0.7175], ["Hf", 0.4847, 0.8294, 0.7272], ["O", 0.0597, 0.4427, 0.7174], ["Hf", 0.1646, 0.6739, 0.3517], ["Be", 0.1176, 0.3955, 0.3124], ["O", 0.3305, 0.8116, 0.673], ["O", 0.2256, 0.1394, 0.4617], ["O", 0.9838, 0.6404, 0.5081], ["O", 0.6856, 0.5511, 0.3626], ["Hf", 0.5736, 0.9824, 0.492], ["Hf", 0.0162, 0.8849, 0.8358], ["O", 0.6117, 0.0295, 0.4079], ["O", 0.2014, 0.7477, 0.5729], ["O", 0.3718, 0.4073, 0.5694], ["O", 0.1465, 0.1117, 0.3446], ["Hf", 0.0677, 0.9175, 0.3108], ["Hf", 0.6956, 0.7695, 0.832], ["Hf", 0.052, 0.0183, 0.5056], ["O", 0.6408, 0.991, 0.6775], ["O", 0.5116, 0.8964, 0.574], ["Hf", 0.8991, 0.3667, 0.3923], ["O", 0.3588, 0.6526, 0.7589], ["O", 0.5165, 0.7942, 0.4565], ["Hf", 0.753, 0.7309, 0.3248], ["O", 0.8042, 0.3371, 0.6737], ["Hf", 0.2061, 0.1865, 0.7576], ["O", 0.7008, 0.3785, 0.566], ["O", 0.1778, 0.3251, 0.2762], ["O", 0.6837, 0.3447, 0.77], ["O", 0.0514, 0.3238, 0.369], ["O", 0.7925, 0.1883, 0.7537], ["O", 0.1454, 0.077, 0.8248], ["O", 0.5514, 0.7611, 0.8782], ["O", 0.9647, 0.561, 0.3706], ["Hf", 0.6641, 0.7069, 0.6361], ["Hf", 0.4001, 0.3098, 0.6379], ["Be", 0.5721, 0.2144, 0.5749], ["O", 0.1615, 0.9212, 0.5219], ["O", 0.8477, 0.6878, 0.6214], ["O", 0.8162, 0.8818, 0.6685], ["Hf", 0.3891, 0.1259, 0.491], ["O", 0.2041, 0.2593, 0.6596], ["Hf", 0.5483, 0.8537, 0.3627], ["O", 0.9148, 0.1769, 0.6476], ["O", 0.9, 0.5744, 0.7176], ["O", 0.8653, 0.2646, 0.467], ["O", 0.1602, 0.8152, 0.3063], ["Hf", 0.8719, 0.427, 0.5223], ["O", 0.0986, 0.8412, 0.658], ["H", 0.419, 0.486, 0.2344], ["H", 0.2699, 0.0379, 0.2273], ["H", 0.2191, 0.3796, 0.2437], ["H", 0.5972, 0.8041, 0.2549], ["H", 0.0098, 0.5892, 0.8479], ["H", 0.4553, 0.7078, 0.8811], ["H", 0.0234, 0.7228, 0.9115], ["H", 0.409, 0.2443, 0.8308]]}, "definitions": "The barrier for holes is the channel's valence edge less the insulator's, and that for electrons is the insulator's conduction edge less the channel's. By our own rule, the glass's valence edge passes over one filled level for every 20 anions, which in oxides usually puts it 0.2 to 0.7 eV under the highest, and with nitrogen can put it further. Its conduction edge passes over up to as many empty levels that are spread over fewer than ten atoms.", "run_times": ["r²SCAN and HSE06 on the channel in our DFT code, 2 runs (3 to 12 atoms): 10 to 58 s each on 16 vCPUs (AMD EPYC).", "melt, quench and vibrations of the glass with PET-MAD, 6 runs (104 atoms): 2,281 to 2,843 s each on 4 vCPUs (AMD EPYC).", "r²SCAN relaxation of the glass in our DFT code, 6 runs (104 atoms): 133 to 531 s each on 16 vCPUs (AMD EPYC).", "levels of the glass in our DFT code, once with HSE06 and twice with dielectric-dependent PBE0, 6 runs (104 atoms): 481 to 760 s each on 16 vCPUs (AMD EPYC).", "melt and quench of the film with PET-MAD, 16 runs (131 atoms): 1,726 to 3,492 s each on 4 vCPUs (AMD EPYC).", "relaxation of the sheet on the film with PET-MAD and D3, 16 runs (167 atoms): 483 to 1,497 s each on 4 vCPUs (AMD EPYC).", "r²SCAN+rVV10 relaxation of the stack in our DFT code, 16 runs (167 atoms): 100 to 223 s each on 16 vCPUs (AMD EPYC, Intel Xeon)."]}